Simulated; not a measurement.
{"formula": "K5Eu2Si4O13F", "space_group": "P2_1/m", "property": "a calculation that gave no result", "of": {"calculation": "magnetocrystalline anisotropy", "settings": {"functional": "r2SCAN", "self-consistent": true}}, "method": {"name": "magnetocrystalline anisotropy, for the crystal as relaxed in r²SCAN", "program": "dft"}, "notes": ["The remaining notes are on the crystal's structure and ground state.", "r²SCAN puts Eu's filled 4f levels too high, which narrows the gap of a compound of divalent Eu or closes it, and its volume can be 5% too small. It also binds trivalent Eu too weakly, by about 0.6 eV for each Eu atom beyond its usual error, in our test against measurement.", "Beside the open 4f shell of trivalent Ce, Eu or Yb, the gap in r²SCAN usually opens at the 4f levels, and was 4 to 8 times too narrow in our tests on five oxides.", "r²SCAN can choose the wrong magnetic order, or give one to a crystal that really has none."], "caution": "The crystal's structure or ground state is in some doubt; see the notes after the results.", "structure": {"cell": {"a": 7.163, "b": 5.852, "c": 18.203, "beta": 92.39}, "sites": [["K", "2e", 0.0239, 0.25, 0.25], ["K", "2e", 0.2908, 0.25, 0.683], ["K", "2e", 0.299, 0.25, 0.494], ["K", "2e", 0.6293, 0.25, 0.8037], ["K", "2e", 0.768, 0.25, 0.0103], ["Eu", "2e", 0.0963, 0.25, 0.869], ["Eu", "2e", 0.8278, 0.25, 0.6091], ["Si", "2e", 0.2152, 0.25, 0.0772], ["Si", "2e", 0.4647, 0.25, 0.3257], ["Si", "2e", 0.5817, 0.25, 0.1693], ["Si", "2e", 0.8336, 0.25, 0.416], ["O", "2e", 0.1844, 0.25, 0.9883], ["O", "2e", 0.4299, 0.25, 0.2351], ["O", "2e", 0.4472, 0.25, 0.0933], ["O", "2e", 0.6922, 0.25, 0.3399], ["O", "2e", 0.7128, 0.25, 0.4894], ["O", "4f", 0.0461, 0.5187, 0.5921], ["O", "4f", 0.1295, 0.0202, 0.1126], ["O", "4f", 0.2959, 0.5198, 0.8265], ["O", "4f", 0.3791, 0.0173, 0.3557], ["F", "2e", 0.9572, 0.25, 0.7411]], "relaxed_in": "r²SCAN", "starting_structure": "a measured one from the Crystallography Open Database"}, "ground_state": {"method": "r²SCAN", "program": "dft", "energy_above_hull_meV_per_atom": 0, "magnetic_order": "ferromagnetic", "kind_of_order_is_decided_in_this_method": false}, "notes_on_the_results": {"notes": ["The anisotropy is not settled, since the spins' response to spin–orbit coupling comes out unstable. An unstable response may be the method's fault, or the calculated collinear order may be no minimum.", "The remaining notes are on the crystal's structure and ground state.", "Its Eu has a moment of about 6 μB, which marks it as trivalent, or nearly so. The real trivalent ion has no moment in its ground state, since its orbital moment, which is left out here, cancels its spin. r²SCAN also puts its one empty majority-spin 4f level at or just above the Fermi level, which closes any real gap or makes it far too narrow.", "The magnetic order is undecided, since the lowest states are too close to rank with confidence."]}, "run_times": {"this_calculation": ["r²SCAN single point with force-theorem magnetic anisotropy, stopped by an error, 3 runs (50 atoms, 30 k-points, spin-polarised): 5.1 to 8.1 min each on 16 vCPUs (AMD EPYC), summing to 19 min."]}}